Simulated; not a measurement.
{"formula": "LaRhP", "space_group": "I4_1md", "property": "electric field gradients and quadrupole couplings", "method": {"name": "r²SCAN", "program": "dft", "known_error": "In our tests on 74 crystals, 83 quadrupole couplings of various elements lay typically 10% from the measured ones, and within 25% four times in five, though small ones can be far off."}, "notes": ["The gradients are for atoms at rest. Vzz is the tensor's principal value of largest size. A coupling is the size of eQVzz/h, for the isotope's tabulated quadrupole moment Q (Stone, IAEA, INDC(NDS)-0833, 2021)."], "caution": "Some of these results are doubtful; see the notes after them.", "values": {"sites": {"La": {"Vzz_1e21_V_per_m2": 2.92, "asymmetry": 0.77, "Vzz_axis": "along c", "isotope": "139La", "quadrupole_coupling_size_MHz": 14.6, "highest_NQR_line_MHz": 2.92}, "Rh": {"Vzz_1e21_V_per_m2": 15.1, "asymmetry": 0.12}, "P": {"Vzz_1e21_V_per_m2": -1.19, "asymmetry": 0.43}}}, "structure": {"cell": {"a": 4.139, "c": 14.391}, "sites": [["La", "4a", 0, 0, 0], ["Rh", "4a", 0, 0, 0.4124], ["P", "4a", 0, 0, 0.5792]], "relaxed_in": "r²SCAN", "starting_structure": "a calculated one from the Materials Project"}, "ground_state": {"method": "r²SCAN", "program": "dft", "energy_above_hull_meV_per_atom": 0, "magnetic_order": "none"}, "notes_on_the_results": {"notes": ["At Rh and P, a coarser mesh of k-points may change the gradient by up to a quarter, or by 0.04 × 10²¹ V/m² where it is small.", "The remaining notes are on the crystal's structure and ground state.", "Learned potentials relaxed some other structures of this formula and put them higher, and DFT didn't calculate them, so one may still be lower."]}, "run_times": {"this_property": ["r²SCAN single point with electric field gradients (6 atoms, 3,200 k-points): 9 s on 16 vCPUs (AMD EPYC).", "r²SCAN single point with electric field gradients (6 atoms, 1,728 k-points): 28 s on 4 vCPUs (AMD EPYC).", "Together these used 4.3 vCPU-minutes."]}}